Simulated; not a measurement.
{"fragment": "SiCl3", "formula": "SiCl3", "covered_by": "O*, 15 in the cell, or 12.1 a nm²", "face": "tetragonal MoSi₂(112)", "about": "Part of a network of reactions for the thermal atomic layer deposition of MoSi2 on itself. The slab was cut from the crystal at rev-vdW-DF2's lattice (a = 3.215, c = 7.867 Å), and is 8.3 Å thick, with its lowest 57% of atoms held and Si outermost. In rev-vdW-DF2 it had the lowest surface energy of 19 endings of 9 low-index faces that aren't polar, each in its smallest cell, at chemical potentials midway between those of the film's equilibria with its two neighbouring solids. In rev-vdW-DF2's tests of this slab with Cl, CO and an adatom, a finer k-mesh than the energies' moved an energy of adsorption by up to 0.02 eV (1.8%), a wider cell (where the site was the same) by 0.03 eV (2.3%), and more held layers by 0.09 eV (7.4%), where the percentages are of those energies' mean size. Its outer atoms shift off their symmetric places, in patterns that lie within 0.02 eV a cell of one another. The film is taken to be this form of the crystal, though it may grow in another, or be amorphous.", "method": "Plane-wave PAW DFT in our DFT code. rev-vdW-DF2 made the structures and vibrations, from starts that learned potentials proposed, and r²SCAN+rVV10, optB88-vdW and RPBE are single points on those structures. optB88-vdW is close kin to rev-vdW-DF2, so their agreement shows little. RPBE has no dispersion, so it binds large fragments too weakly, to the slab and to each other. A star marks what is adsorbed. Energies are electronic, with no zero-point energy unless they say so. PET-MAD ran with D3 dispersion. The slab is Mo24Si60, with its lowest 48 atoms held, in a cell of 1.24 nm² by 27.5 Å, with a dipole correction. Its k-mesh is 2×2 shifted for structures and 3×3 for energies, which are extrapolated from a Gaussian smearing of 0.2 eV. Each energy had a search for lower electronic states. rev-vdW-DF2's also tested for a magnet, and the other methods have spin only where it found one. In a bond or a structure the slab's atoms are marked (s) and the layer's (l), and z is from the slab's highest atom under the layer alone. Atoms count as bonded within 1.22 times the sum of their covalent radii plus 0.1 Å, and hollows of different stacking aren't told apart. Wavenumbers are with the slab held still, so by the reduced mass the stretch of a bond to one of its atoms is too low, by up to about half where that atom is much the lighter. The layer is held still too, so the stretch of a heavy atom's bond to one of its light atoms can be several times too low. The layer's copies are spectators, and whatever the equation names is added to them. Every structure has that same count, which stay whole on the slab but are arranged anew, and its energy is taken against the layer alone, as its own search arranged it, which needn't be the lowest way. What is added can squeeze the spectators into the rest of a small cell, which can cost more than on a wide face at this coverage. Only a metal atom that is added, bare or in a complex, may bond to spectators, and not if one of its ligands is their like. Any other bond to one counts as another species, and so as another step. Whether such a layer would form, or last at a process's temperature, isn't tested here.", "the_layer_alone_in_rev-vdW-DF2": {"copies_by_their_bonds": {"O to 2 Si": 9, "O to 1 Mo and 2 Si": 6}, "it_rebuilds_the_face": "It moves atoms of the slab by up to about 1.5 Å."}, "known_errors": ["Against 9 binding energies of H, O and small molecules on Ru, Rh and Ir, derived from measurements, the mean absolute error was 0.33 eV (29% of the mean size) in rev-vdW-DF2, 0.49 (43%) in r²SCAN+rVV10, 0.33 (29%) in optB88-vdW and 0.29 (25%) in RPBE. In rev-vdW-DF2, all of them were too strong. RPBE's error is mostly that of NH₃ and two alkanes, which it binds too weakly or not at all. In rev-vdW-DF2, 7 differences between them of over 0.2 eV (0.61 on average) were 25% off, and 100% had the right sign. So rev-vdW-DF2 missed our pass mark (0.2 eV and 25%, with differences under 50% off and 85% right in sign). Trends between faces are barely tested. No measured case had a halogen, a precursor or a large ligand, or was on Mo or a compound.", "That check is of clean faces. Among spectators only two values were checked, water's binding among O on Ru and CO's barrier to burning among O on Rh (with 0.44 of a layer, against the measured 0.5), and the mean absolute error was 0.18 eV (20% of the mean size) in rev-vdW-DF2, 0.33 (37%) in r²SCAN+rVV10, 0.18 (21%) in optB88-vdW and 0.27 (30%) in RPBE. These are too few for a pass.", "A lower arrangement may exist. A fragment that is no step's reactant has seldom had such a start.", "Of 161 random states and tops on covered faces, a search twice as long from another seed found one lower by over 0.1 eV for 29 (18%), by 1.12 eV at most, and only a higher one for 25. It found one for 1 of the 2 that had none.", "In 14 random cases with no spin in the narrower cells, VASP's r²SCAN+rVV10 gave the saddles' heights over their two ends within 0.008 eV of this program's on average (1.0% of their mean size), and 0.04 eV at worst."], "search": "The learned potential PET-MAD relaxed 56 starts, and then 32 changes to the lowest. Some were set aside, as it broke up (7 starts); one of the slab's atoms left its site (6 starts); it bonded to a spectator (5 starts). Another learned potential relaxed the lowest again. DFT relaxed 5 of the proposed structures.", "reaction": "3 HCl(g) + SiH4(g) → SiCl3* + 3.5 H2(g)", "its_energy_eV": {"covered": {"rev-vdW-DF2": -2.94, "r²SCAN+rVV10": -3.0, "optB88-vdW": -3.21, "RPBE": -1.77, "range": "1.44 eV, 53% of their mean size (0.27 eV without RPBE)", "signs": "agree"}, "clean": {"rev-vdW-DF2": -3.52, "r²SCAN+rVV10": -3.68, "optB88-vdW": -3.67, "RPBE": -2.63}}, "rise_from_the_clean_face_eV": {"rev-vdW-DF2": 0.58, "r²SCAN+rVV10": 0.68, "optB88-vdW": 0.46, "RPBE": 0.86, "range": "0.40 eV, 62% of their mean size (0.22 eV without RPBE)", "signs": "agree"}, "in_rev-vdW-DF2": {"bonded": "Si to 1 Si; Cl to 1 Si", "bonded_on_the_clean_face": "Si to 1 Si", "bonds_to_the_slab_Å": {"Si2–Si(s)": [2.38], "Cl4–Si(s)": [2.68]}, "own_bonds_Å": {"Cl1–Si2": 2.05, "Si2–Cl3": 2.05, "Si2–Cl4": 2.14}, "bader_charge_e": -0.21, "bader_charges_e": {"Cl1": -0.71, "Si2": 1.88, "Cl3": -0.71, "Cl4": -0.68}, "work_function_eV": {"the_layer_alone": 5.72, "with_it": 5.69}, "wavenumbers_cm-1": "29 42 64 98 104 123 173 178 273 440 531 569", "to_the_nearest_spectators_Å": ["Cl4–O(l) 3.07", "Cl4–O(l) 3.19", "Si2–O(l) 3.21"], "structure_Å": "Cl1 0.00 0.00 3.41; Si2 1.30 0.82 2.05; Cl3 3.23 0.54 2.66; Cl4 0.95 2.93 2.15; Si(s) 0.91 0.27 -0.23; Si(s) 1.90 3.73 -0.22; O(l) 3.27 4.19 0.59; O(l) -1.79 2.82 0.50; O(l) -0.86 0.41 -0.29"}, "doubts": ["Some of these results are doubtful; see the notes after them."], "notes_on_the_results": {"doubts": ["SiCl3*, with the layer, moves an atom of the slab by about 1.48 Å, so it doesn't simply lie on the face as that was cut.", "In rev-vdW-DF2 1 of 5 starts of SiCl3* on the clean face didn't stay as they were. The lowest of those became SiCl2* + Cl*, 0.23 eV below the given state, which may be short-lived."]}, "run_times": ["a search for a fragment's layers with the learned potential PET-MAD (105 atoms): 2,355 s on 16 vCPUs (AMD EPYC).", "anneals by molecular dynamics, and relaxations with a learned potential, and not DFT (99 atoms): 109 s on one shared H100.", "relaxations with a learned potential, and not DFT, 2 runs (99 to 103 atoms): 1 s each on one shared H100.", "rev-vdW-DF2 relaxation of a slab in our DFT code, 10 runs (99 to 103 atoms): 56 to 180 s each on 16 vCPUs (AMD EPYC, Intel Xeon).", "rev-vdW-DF2 single point on a slab in our DFT code, with a search for lower electronic states, 6 runs (99 to 103 atoms): 34 to 382 s each on 16 vCPUs (AMD EPYC, Intel Xeon).", "a search for a fragment's poses with the learned potential PET-MAD (88 atoms): 511 s on 16 vCPUs (AMD EPYC).", "a search for a fragment's poses among spectators with the learned potential PET-MAD (103 atoms): 474 s on 16 vCPUs (AMD EPYC).", "r²SCAN+rVV10 single point on a slab in our DFT code, with a search for lower electronic states, 3 runs (99 to 103 atoms): 128 to 280 s each on 16 vCPUs (AMD EPYC, Intel Xeon).", "optB88-vdW single point on a slab in our DFT code, with a search for lower electronic states, 3 runs (99 to 103 atoms): 44 to 73 s each on 16 vCPUs (AMD EPYC).", "RPBE single point on a slab in our DFT code, with a search for lower electronic states, 3 runs (99 to 103 atoms): 33 to 153 s each on 16 vCPUs (AMD EPYC, Intel Xeon).", "rev-vdW-DF2 force constants of an adsorbate by finite differences in our DFT code (103 atoms): 462 s on 16 vCPUs (Intel Xeon)."]}